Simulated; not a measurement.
{"formula": "CuV4O11", "space_group": "Cm", "property": "electronic permittivity and Born charges", "method": {"name": "HSE06 perturbation theory, with the ions held, on the structure from r²SCAN, in its magnetic order", "program": "dft", "known_error": "In our tests of HSE06 on 15 magnetic insulators, beside four in which it gave no value or didn't finish, the electronic permittivity was typically 6% from the measured one, and no crystal's mean error was much over 10%, except in two compounds of Eu, whose values were 20 and 51% too high."}, "notes": ["The indices and the reflectance, at normal incidence, hold well below the gap and above the vibrations, and the polarisability is by Clausius and Mossotti's relation. A single permittivity is a mean over directions, and the single index and the reflectance follow from the mean electronic permittivity. The principal indices are listed lowest first, and the birefringence is their spread.", "Tensors have x along a and y in the plane of a and b, and a Born tensor is that of the atom at its site's listed position, with a row for each direction of the field. An element's sites are numbered in the structure's order.", "The remaining notes are on the crystal's structure and ground state.", "r²SCAN can choose the wrong magnetic order, or give one to a crystal that really has none."], "caution": "Some of these results are doubtful; see the notes after them.", "structure": {"cell": {"a": 15.098, "b": 3.519, "c": 7.192, "beta": 105.97}, "sites": [["Cu", "2a", 0, 0, 0], ["V", "2a", 0.1112, 0, 0.667], ["V", "2a", 0.3372, 0, 0.6906], ["V", "2a", 0.6725, 0, 0.3565], ["V", "2a", 0.8771, 0, 0.3373], ["O", "2a", 0.0049, 0, 0.5219], ["O", "2a", 0.0957, 0, 0.8857], ["O", "2a", 0.1893, 0, 0.4347], ["O", "2a", 0.2622, 0, 0.8146], ["O", "2a", 0.3767, 0, 0.4111], ["O", "2a", 0.4421, 0, 0.8529], ["O", "2a", 0.5734, 0, 0.1948], ["O", "2a", 0.6391, 0, 0.6125], ["O", "2a", 0.7538, 0, 0.2234], ["O", "2a", 0.828, 0, 0.601], ["O", "2a", 0.9155, 0, 0.147]], "relaxed_in": "r²SCAN", "starting_structure": "a calculated one from the Materials Project"}, "values": {"electronic_permittivity": 5.34, "refractive_index": 2.31, "principal_refractive_indices": [2.121, 2.38, 2.419], "birefringence": 0.297, "reflectance_below_the_gap": 0.157, "electronic_polarisability_Å3_per_formula_unit": 25.9, "electronic_permittivity_tensor": [[5.67, 0, -0.01], [0, 5.85, 0], [-0.01, 0, 4.5]], "born_charges_e": [{"site": "Cu", "mean": 2.92, "tensor": [[3.06, 0, 0.34], [0, 2.23, 0], [-0.87, 0, 3.46]]}, {"site": "V1", "mean": 5.47, "tensor": [[5.72, 0, 0.53], [0, 6.01, 0], [0.01, 0, 4.67]]}, {"site": "V2", "mean": 4.76, "tensor": [[5.02, 0, -0.16], [0, 5.92, 0], [1.08, 0, 3.34]]}, {"site": "V3", "mean": 5.77, "tensor": [[6.4, 0, -1.25], [0, 7.22, 0], [0.78, 0, 3.7]]}, {"site": "V4", "mean": 6.99, "tensor": [[7.65, 0, 0.9], [0, 8.96, 0], [-0.14, 0, 4.35]]}, {"site": "O1", "mean": -2.29, "tensor": [[-3.76, 0, -2.42], [0, -1.23, 0], [-1.75, 0, -1.88]]}, {"site": "O2", "mean": -1.82, "tensor": [[-1.62, 0, 1.15], [0, -0.62, 0], [1.52, 0, -3.21]]}, {"site": "O3", "mean": -3.02, "tensor": [[-1.55, 0, 0.41], [0, -6.05, 0], [0.07, 0, -1.46]]}, {"site": "O4", "mean": -1.67, "tensor": [[-3.41, 0, 0.69], [0, -0.82, 0], [-0.01, 0, -0.77]]}, {"site": "O5", "mean": -3.26, "tensor": [[-1.38, 0, 0.04], [0, -7.17, 0], [0.16, 0, -1.24]]}, {"site": "O6", "mean": -2.11, "tensor": [[-2.49, 0, -1.64], [0, -1.56, 0], [-1.51, 0, -2.3]]}, {"site": "O7", "mean": -1.9, "tensor": [[-2.44, 0, -1.81], [0, -0.95, 0], [-1.45, 0, -2.3]]}, {"site": "O8", "mean": -2.6, "tensor": [[-1.67, 0, 0.95], [0, -4.91, 0], [0.53, 0, -1.21]]}, {"site": "O9", "mean": -2.6, "tensor": [[-5.79, 0, 0.43], [0, -1.24, 0], [-0.04, 0, -0.76]]}, {"site": "O10", "mean": -2.7, "tensor": [[-1.25, 0, 0.13], [0, -5.14, 0], [-0.02, 0, -1.7]]}, {"site": "O11", "mean": -1.95, "tensor": [[-2.49, 0, 1.72], [0, -0.65, 0], [1.64, 0, -2.71]]}]}, "ground_state": {"method": "r²SCAN", "program": "dft", "energy_above_hull_meV_per_atom": 33, "magnetic_order": "ferromagnetic", "kind_of_order_is_decided_in_this_method": false}, "notes_on_the_results": {"notes": ["Where the gap without exact exchange is narrow or closed, as it is here, HSE06's electronic permittivity can be far off.", "The structure's stability wasn't tested in HSE06. In r²SCAN a vibration at Γ is imaginary, at 81i cm⁻¹.", "The remaining notes are on the crystal's structure and ground state.", "The magnetic order is undecided, since the lowest states are too close to rank with confidence.", "Without a U, the gap in r²SCAN of a compound with moments on an open d shell can be several times too narrow."]}, "run_times": {"this_property": ["HSE06 single point (16 atoms, 48 k-points, spin-polarised): 67 s on 16 vCPUs (AMD EPYC).", "HSE06 DFPT permittivity and Born charges with their ground state (16 atoms, 48 k-points, spin-polarised): 22 min on 32 vCPUs (AMD EPYC).", "Together these used 12 vCPU-hours."]}}